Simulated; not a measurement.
{"formula": "YAg3P2S8", "space_group": "C2/c", "property": "refractive index and optical absorption", "method": {"name": "r²SCAN by independent particles, moved to HSE06's gap, without excitons, local fields, phonons or spin–orbit coupling", "program": "dft", "known_error": "In our tests on 54 crystals with direct gaps over 1.2 eV, it missed the refractive index measured below the gap by 3% on average, while Abbe numbers were about a quarter too high, and absorption near the edge was often only half the measured."}, "notes": ["The onsets share the error of HSE06's gap. In our tests on 80 compounds of Cu or Ag, HSE06 missed the measured gap by 0.35 eV on average, and was usually too narrow.", "Coordinates of k are in the reciprocal axes of the conventional cell.", "The remaining notes are on the crystal's structure and ground state.", "r²SCAN puts Cu's and Ag's filled d levels too high, so such a compound's gap is typically 0.6 to 1.1 eV too narrow, and can close."], "values": {"refractive_index_at_long_wavelengths": 2.38, "electronic_permittivity": 5.68, "refractive_index_at_589_nm": 2.5, "refractive_index_at_589_nm_by_polarisation": {"nearly perpendicular to the bc plane": 2.45, "at 5° from c": 2.52, "along b": 2.54}, "birefringence_at_long_wavelengths": 0.064, "birefringence_at_589_nm": 0.086, "abbe_number": 15, "onset_of_direct_absorption_at_1_per_μm_eV": 3.22, "onset_above_band_gap_eV": 0.22, "onset_of_direct_absorption_at_10_per_μm_eV": 3.81, "direct_absorption_at_589_nm_per_μm": 0, "efficiency_of_an_ideal_solar_cell_0.5_μm_thick_by_direct_absorption_percent": 2.6}, "structure": {"cell": {"a": 17.012, "b": 9.281, "c": 9.454, "beta": 123.32}, "sites": [["Ag", "4e", 0, 0.0681, 0.25], ["Ag", "8f", 0.151, 0.1138, 0.7749], ["Y", "4e", 0, 0.4672, 0.25], ["P", "8f", 0.098, 0.2575, 0.0679], ["S", "8f", 0.0419, 0.3224, 0.5803], ["S", "8f", 0.1251, 0.0527, 0.0235], ["S", "8f", 0.1346, 0.2636, 0.3123], ["S", "8f", 0.1684, 0.4057, 0.0195]], "relaxed_in": "r²SCAN", "starting_structure": "a calculated one from the Materials Project"}, "ground_state": {"method": "r²SCAN", "program": "dft", "energy_above_hull_meV_per_atom": 0, "magnetic_order": "none"}, "notes_on_the_results": {"notes": ["Every transition is moved up by 0.73 eV, which makes the least direct gap 3.06 eV, as in HSE06. The band gap in HSE06 is 3.00 eV, and without phonons nothing is absorbed between the two.", "The transition across r²SCAN's least direct gap, at a point near k = (0.67, 0, −0.47), is forbidden or nearly so: its Kane energy 2|p|²/m is under 0.01 eV. The first transition at that point whose mean Kane energy is 1 eV or more lies 1.24 eV higher.", "Some polarisation reaches 1 per μm at 3.15 eV, and at 3.35 eV all of them do, a spread of 0.20 eV. The first polarisation lies along b and the last at 6° from c, 90° apart.", "Up to 10 eV, the mean ε₂, smoothed, has peaks of 7.6 at 5.9 eV and 6.5 at 9.2 eV.", "Sunlight (AM1.5G) offers 1.9 mA/cm² above the band gap of 3.00 eV, of which a film 500 nm thick on a mirror, with no reflection at its front, absorbs 1.0 by direct transitions. With only the radiative loss of a perfect absorber with that gap, a film's efficiency would be 2.6%."]}, "run_times": {"this_property": ["HSE06 single point with band energies (28 atoms, 16 k-points, bands at 3 k-points): 27 s on 32 vCPUs (AMD EPYC).", "r²SCAN single point with independent-particle optics (28 atoms, 3×3×3 k-mesh, 127 empty bands): 13 min on 4 vCPUs (AMD EPYC).", "r²SCAN single point with independent-particle optics (28 atoms, 3×3×3 k-mesh, 1 k-point for the optics, 57 empty bands): 18 s on 16 vCPUs (AMD EPYC).", "Together these used 69 vCPU-minutes."]}}